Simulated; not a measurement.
{"formula": "Ti3Pd2Pt", "space_group": "P4/mmm", "property": "magnetic ground state among collinear orders", "method": {"name": "r²SCAN", "program": "dft", "known_error": "On metals with no moment on V to Ni or in an f shell in our tests, it told rightly whether a magnet has a net moment or is an antiferromagnet in 4 of 7, gave moments to 7 of 18 that have no magnetic order, and made weak magnets' moments several times too large. Its competing phases and elements may have used any of our builds. Put on one zero, their energies agreed within 0.13 meV per atom in nine of ten, but about one magnetic run in fifty ended in another state."}, "notes": ["The moments are spins alone, and a site's is that within a sphere whose radius is about 0.4 of its atom's shortest bond.", "A label such as Ti1 counts that element's sites, in the structure's order.", "The values with spin–orbit coupling rest on a further run, with no atom moved and the spins started along c. All the others leave it out.", "r²SCAN can give a metal moments that are too large, or that the real one lacks, and can choose the wrong order."], "caution": "Some of these results are doubtful; see the notes after them.", "values": {"magnetic_order": "antiferromagnetic", "kind_of_order_is_decided_in_this_method": false, "net_moment_μB_per_formula_unit": 0.0, "site_moments_μB": {"Ti1": [0.64, -0.64], "Ti2": [0.64, -0.64]}, "with_spin_orbit": {"sizes_of_spin_moments_μB": {"Ti": 0.61}}, "without_it_on_the_same_k_points": {"sizes_of_spin_moments_μB": {"Ti": 0.6}}, "list_of_orders": [{"order": "the ground state's order (spins opposed in none of the Ti1–Ti1 pairs at 2.82 Å, all of the Ti2–Ti2 pairs at 3.85 Å and all of the Ti1–Ti2 pairs at 3.88 Å)", "energy_meV_per_magnetic_atom": -9.2}, {"order": "spins opposed in none of the Ti1–Ti1 pairs at 2.82 Å, all of the Ti2–Ti2 pairs at 3.85 Å and half of the Ti1–Ti2 pairs at 3.88 Å", "energy_meV_per_magnetic_atom": -7.8}, {"order": "spins opposed in none of the Ti1–Ti1 pairs at 2.82 Å, all of the Ti2–Ti2 pairs at 3.85 Å and none of the Ti1–Ti2 pairs at 3.88 Å", "energy_meV_per_magnetic_atom": -4.7}, {"order": "parallel spins", "energy_meV_per_magnetic_atom": 0}]}, "structure": {"cell": {"a": 2.826, "c": 11.581}, "sites": [["Ti", "1a", 0, 0, 0], ["Ti", "2g", 0, 0, 0.3343], ["Pd", "2h", 0.5, 0.5, 0.1659], ["Pt", "1d", 0.5, 0.5, 0.5]], "relaxed_in": "r²SCAN", "starting_structure": "a calculated one from the Alexandria database"}, "ground_state": {"method": "r²SCAN", "program": "dft", "energy_above_hull_meV_per_atom": 37}, "notes_on_the_results": {"notes": ["By their coarse meshes of k-points, the list's energies can be several meV off.", "The magnetic order is undecided, since the lowest states are too close to rank with confidence. One of them has a net moment of 0.8 μB per formula unit, and the values are for another. Spins are parallel out to 2.83 Å, and opposed in all of the Ti2–Ti2 pairs at 3.84 Å and in all of the Ti1–Ti2 pairs at 3.87 Å. The spins form alternating (001) layers, 3.9 Å apart.", "This is the lowest state found from 14 collinear starts. The list's distances and energies, per Ti, are from rougher runs with fewer k-points, on the structure relaxed from parallel spins. With the two compared states relaxed and with the full k-points, this state lies 10.6 meV per Ti below parallel spins. The list leaves out further states, from −4.3 up."]}}